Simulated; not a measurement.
{"formula": "Ba2Au4ZnSn3", "space_group": "P-4m2", "property": "Mössbauer parameters", "of": {"nucleus": "197Au"}, "method": {"name": "r²SCAN", "program": "dft", "known_error": "Those of linear gold(I) were 11 to 38% too small, and those of square-planar gold(III) up to 1.9 mm/s off, most of all where the measured one is near zero."}, "notes": ["Spin–orbit coupling is left out, which can move the gradients at and beside Au and Sn. In our tests it moved some heavy elements' by next to nothing, and Bi's in Bi₂Se₃ by over half.", "The line was fitted to shifts from −1.47 to +2.45 mm/s, so one outside that range may be further off."], "caution": "Some of these results are doubtful; see the notes after them.", "structure": {"cell": {"a": 4.815, "c": 10.961}, "sites": [["Ba", "2g", 0, 0.5, 0.2484], ["Au", "1a", 0, 0, 0], ["Au", "1b", 0.5, 0.5, 0], ["Au", "2g", 0, 0.5, 0.618], ["Zn", "1c", 0.5, 0.5, 0.5], ["Sn", "1d", 0, 0, 0.5], ["Sn", "2g", 0, 0.5, 0.8712]], "relaxed_in": "r²SCAN", "starting_structure": "a calculated one from the Alexandria database"}, "values": {"sites": {"Au1": {"isomer_shift_mm_per_s": null, "quadrupole_splitting_mm_per_s": -0.47, "Vzz_1e21_V_per_m2": -4.45, "asymmetry": 0, "Vzz_axis": "along c"}, "Au2": {"isomer_shift_mm_per_s": null, "quadrupole_splitting_mm_per_s": -0.42, "Vzz_1e21_V_per_m2": -3.97, "asymmetry": 0, "Vzz_axis": "along c"}, "Au3": {"isomer_shift_mm_per_s": null, "quadrupole_splitting_mm_per_s": 1.96, "Vzz_1e21_V_per_m2": 17.9, "asymmetry": 0.46, "Vzz_axis": "at right angles to c"}}}, "ground_state": {"method": "r²SCAN", "program": "dft", "energy_above_hull_meV_per_atom": 9, "magnetic_order": "none"}, "notes_on_the_results": {"notes": ["The parameters are for atoms at rest. Velocities are for the γ ray of 77.3 keV. The splitting has the sign of eQVzz, for the ground level's tabulated quadrupole moment Q of +547 mb (Stone, IAEA, INDC(NDS)-0833, 2021). A site's number counts its element's sites in the structure's order.", "At Au1 the isomer shift comes out as +2.99 mm/s.", "At Au1, a coarser mesh of k-points changes the quadrupole splitting by 0.03 mm/s.", "At Au2 the isomer shift comes out as +2.94 mm/s.", "At Au2, a coarser mesh of k-points changes the quadrupole splitting by 0.02 mm/s.", "At Au3 the isomer shift comes out as +4.06 mm/s.", "By Löwdin's projections in the DFT code, Au1's d orbitals hold 9.66 electrons, and dxy + dx²−y² − (dxz + dyz)/2 − dz² is +0.01, with z along the axis of Vzz; Au2's d orbitals hold 9.66 electrons, and dxy + dx²−y² − (dxz + dyz)/2 − dz² is +0.01, with z along the axis of Vzz; Au3's d orbitals hold 9.66 electrons, and dxy + dx²−y² − (dxz + dyz)/2 − dz² is −0.03, with z along the axis of Vzz. These counts move charge from anions to cations, so they compare only between sites with like neighbours, and to about 0.03 electron. A positive imbalance makes Vzz more positive, but uneven p orbitals, which aren't counted, often outweigh it.", "The isomer shift is against a source in Pt, from the density at the nucleus by a straight line that is fitted to the measured shifts of 12 sites. It misses those by nearly a fifth of their range, so the shift isn't given as a value."]}, "run_times": {"this_property": ["r²SCAN single point with electric field gradients (10 atoms, 1,568 k-points): 2.7 min on 4 vCPUs (Intel Xeon).", "r²SCAN single point with electric field gradients on a coarser k-mesh as a check (10 atoms, 726 k-points): 50 s on 4 vCPUs (Intel Xeon).", "r²SCAN single point (10 atoms, 384 k-points): 60 s on 4 vCPUs (AMD EPYC).", "Together these used 18 vCPU-minutes."]}}